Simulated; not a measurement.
{"formula": "C15H17NO", "space_group": "P2_1", "property": "Bader charges", "method": {"name": "r²SCAN+rVV10, with Bader's analysis of the density", "program": "our DFT code", "known_error": "In our tests on over 100 crystals, our DFT code's and VASP's mean charges of an element differed by 0.01 e in the median, and by about 0.3 e at most, in perchlorates, where our DFT code's match a calculation with all the electrons."}, "notes": ["Sites are numbered by element in the order of the structure's list, and are given only where an element's atoms differ by 0.05 e or more.", "A Bader charge is not an oxidation state: in a salt it's usually smaller, and in an alloy it also counts how the atoms share the space.", "Our own script averages the atoms' charges, and gives any maximum of the density on a bond between two like atoms of a non-metal or metalloid to those atoms.", "The remaining notes are on the crystal's structure and ground state.", "In a crystal of molecules, the gap in r²SCAN+rVV10 was typically 35 to 45% narrower than by G₀W₀ in our tests."], "structure": {"cell": {"a": 8.413, "b": 5.717, "c": 13.063, "beta": 108.82}, "sites": [["C", "2a", 0.0099, -0.0092, 0.3972], ["C", "2a", 0.0315, 0.9908, 0.2857], ["C", "2a", 0.0894, 0.8008, 0.7834], ["C", "2a", 0.136, 0.3794, 0.0363], ["C", "2a", 0.1529, 0.549, 0.642], ["C", "2a", 0.1563, 0.5637, 0.7586], ["C", "2a", 0.2255, 0.3518, 0.2866], ["C", "2a", 0.2577, 0.457, 0.3877], ["C", "2a", 0.2944, 0.0101, 0.1139], ["C", "2a", 0.301, 0.2785, 0.1127], ["C", "2a", 0.3374, 0.376, 0.227], ["C", "2a", 0.404, 0.5832, 0.4344], ["C", "2a", 0.4365, 0.3493, 0.0642], ["C", "2a", 0.4857, 0.5, 0.2774], ["C", "2a", 0.4811, 0.1016, 0.6212], ["H", "2a", 0.0293, 0.35, 0.0643], ["H", "2a", 0.081, 0.8378, 0.2568], ["H", "2a", 0.0971, 0.9627, 0.4778], ["H", "2a", 0.109, 0.2981, 0.9568], ["H", "2a", 0.1486, 0.5678, 0.0277], ["H", "2a", 0.1644, 0.4379, 0.4284], ["H", "2a", 0.1899, 0.9449, 0.1376], ["H", "2a", 0.2487, 0.4685, 0.8226], ["H", "2a", 0.2497, 0.588, 0.6063], ["H", "2a", 0.2796, 0.9447, 0.0327], ["H", "2a", 0.3649, 0.1972, 0.586], ["H", "2a", 0.4106, 0.9384, 0.1697], ["H", "2a", 0.3992, 0.2854, 0.9811], ["H", "2a", 0.4294, 0.6651, 0.5129], ["H", "2a", 0.422, 0.0205, 0.7637], ["H", "2a", 0.4488, 0.5389, 0.0623], ["H", "2a", 0.4404, 0.7765, 0.8925], ["O", "2a", 0.1486, 0.9917, 0.8139], ["N", "2a", 0.0735, 0.2212, 0.2479]], "relaxed_in": "r²SCAN+rVV10", "starting_structure": "a measured one from the Crystallography Open Database"}, "values": {"mean_charges_e": {"C": 0.12, "H": 0.04, "O": -1.25, "N": -1.22}, "charges_of_unlike_sites_e": {"C1": -0.07, "C2": 0.31, "C3": 1.52, "C4": -0.02, "C5": -0.08, "C6": -0.03, "C7": 0.35, "C8": -0.04, "C9": -0.02, "C10": 0.1, "C11": -0.01, "C12": -0.04, "C13": -0.02, "C14": -0.05, "C15": -0.05, "H1": 0.02, "H2": 0.09, "H3": 0.07, "H4": 0.02, "H5": 0.0, "H6": 0.05, "H7": 0.01, "H8": 0.09, "H9": 0.07, "H10": 0.02, "H11": 0.04, "H12": 0.0, "H13": 0.0, "H14": 0.05, "H15": 0.08, "H16": 0.01, "H17": 0.01}, "mean_basin_volumes_Å3": {"C": 10.0, "H": 6.6, "O": 19.3, "N": 10.5}}, "ground_state": {"method": "r²SCAN+rVV10", "program": "our DFT code", "energy_above_hull_meV_per_atom": 217, "magnetic_order": "none"}, "run_times": {"this_property": ["Our DFT code, r²SCAN+rVV10 single point with Bader charges (68 atoms, 80 k-points): 28 s on 16 vCPUs (AMD EPYC)."]}}